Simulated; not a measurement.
{"formula": "AgIn3Sn2S8", "space_group": "R3m", "property": "Mössbauer parameters", "of": {"nucleus": "119Sn"}, "method": {"name": "r²SCAN", "program": "dft", "known_error": "In our tests its isomer shifts missed 27 measured ones by 0.12 mm/s on average, and its splittings were typically a quarter off, and too large for tin(II)."}, "notes": ["The parameters are for atoms at rest. Velocities are for the γ ray of 23.87 keV. The splitting has the sign of eQVzz, for the excited level's tabulated quadrupole moment Q of −132 mb (Stone, IAEA, INDC(NDS)-0833, 2021). A site's number counts its element's sites in the structure's order.", "The isomer shift is against CaSnO₃ or SnO₂, from the density at the nucleus by a straight line that is fitted to the measured shifts of 27 sites. How well it ranks similar crystals hasn't been tested.", "Spin–orbit coupling is left out, which can move the gradients at and beside In and Sn. In our tests it moved some heavy elements' by next to nothing, and Bi's in Bi₂Se₃ by over half.", "The remaining notes are on the crystal's structure and ground state.", "r²SCAN puts Cu's and Ag's filled d levels too high, so such a compound's gap is typically 0.6 to 1.1 eV too narrow, and can close."], "values": {"sites": {"Sn1": {"isomer_shift_mm_per_s": 1.38, "quadrupole_splitting_mm_per_s": 0.25, "Vzz_1e21_V_per_m2": -3.0, "asymmetry": 0, "Vzz_axis": "along c"}, "Sn2": {"isomer_shift_mm_per_s": 3.6, "quadrupole_splitting_mm_per_s": 0.28, "Vzz_1e21_V_per_m2": -3.32, "asymmetry": 0, "Vzz_axis": "along c (towards a neighbouring S)"}}, "mean_isomer_shift_mm_per_s": 2.49}, "structure": {"cell": {"a": 7.982, "c": 18.152}, "sites": [["Ag", "3a", 0, 0, 0], ["In", "9b", 0.1631, 0.8369, 0.2139], ["Sn", "3a", 0, 0, 0.3745], ["Sn", "3a", 0, 0, 0.7734], ["S", "3a", 0, 0, 0.1386], ["S", "3a", 0, 0, 0.6276], ["S", "9b", 0.143, 0.857, 0.4636], ["S", "9b", 0.1791, 0.8209, 0.9603]], "relaxed_in": "r²SCAN", "starting_structure": "a calculated one from the Alexandria database"}, "ground_state": {"method": "r²SCAN", "program": "dft", "energy_above_hull_meV_per_atom": 57, "magnetic_order": "none"}, "notes_on_the_results": {"notes": ["By Löwdin's projections, Sn1's valence shell holds 1.21 s and 1.95 p electrons, of which the p orbital along the axis of Vzz holds 0.66 electrons, and the two across it 0.64 each on average; Sn2's valence shell holds 1.80 s and 1.67 p electrons, of which the p orbital along the axis of Vzz holds 0.59 electrons, and the two across it 0.54 each on average. These counts move charge from anions to cations, so they compare only between sites with like neighbours, and to about 0.03 electron. In our tests an imbalance of under 0.2 electron followed the gradient poorly. In a few test crystals an s electron was worth about +3.6 mm/s of shift, and a p electron −0.4."]}, "run_times": {"this_property": ["r²SCAN single point with electric field gradients, 2 runs (14 atoms): 13 s (7×7×7 k-mesh) and 18 s (676 k-points) on 16 vCPUs (AMD EPYC).", "r²SCAN single point (14 atoms, 7×7×7 k-mesh): 18 s on 16 vCPUs (AMD EPYC).", "Together these used 13 vCPU-minutes."]}}